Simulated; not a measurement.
{"material": "amorphous SiO₂/largely crystalline HfO₂ with an oxide layer of 75% La and 25% Ga", "family": "dipole layers between amorphous silica and largely crystalline hafnia", "design": {"dopant": "La", "codopant": "Ga", "share": 25}, "added_cations_1e14_per_cm2": {"Ga": 1.81, "La": 5.44}, "method": "Learned potentials made this structure. NEP89 quenched the two films, and PET-MAD relaxed them, and then, with every mass set to 25 u, melted the middle of the stack at 5000 K, held it at 3200 K for 4.5 ps, cooled it to 1400 K in 9 ps and then to 100 K, and relaxed it. r²SCAN at 500 eV (PAW, Γ point, dipole correction) then relaxed it for up to 12 steps, towards 0.12 eV/Å. Atoms tagged 0 stayed where the potentials put them, and those tagged 2 moved as one body. The undoped stacks' and crystalline oxides' values were calculated beforehand in the DFT code, with the same PAW files. A threshold shift is the vacuum step of a blank, which is the same stack with a layer of HfO₂, less this stack's.", "check_against_measurements": "This method missed its check: for six elements, differences between mean shifts were 0.32 V off, where 0.25 was allowed and predicting no change gives 0.44. That supports a large change's direction, and not its size. The other quantities are unchecked. No measured shift was compared for Ga.", "limits": "There is no silicon channel, gate metal or fixed charge, and the layer was put at the interface by hand. The potentials have no explicit long-range electrostatics. PET-MAD's energies favour large dipoles more than r²SCAN's do, so it probably exaggerates differences between layers. The slab's free faces can set its gap. The melt's height is fixed by an assumed volume for each oxide, which the added thickness mostly repeats.", "note": "This is one small glass. Its step scatters from glass to glass by 0.6 to 1.2 V, depending on the layer, so only the mean of many is a prediction. A state's shares are as the DFT code divides it among the atoms, and another division would give other shares.", "zero_of_the_shifts": "The blank only adds HfO₂ to HfO₂, which should shift nothing, yet its vacuum step lies 0.26 ± 0.05 V from that of the stack with no layer, for an unknown cause. So the zero of these shifts is unsure by about that much, and those from the blank were mostly more negative than the measured ones.", "threshold_shift_of_all_cells_V": {"mean": -0.557, "standard_error": 0.062, "cells": 128, "mean_from_the_stack_with_no_layer": -0.292}, "r2SCAN": {"vacuum_step_hafnia_less_silica_eV": -0.598, "slab_gap_eV": 4.161, "highest_filled_state_shares": {"O": 0.95, "Si": 0.0, "Hf": 0.04, "La": 0.0, "Ga": 0.0}, "lowest_empty_state_shares": {"O": 0.53, "Si": 0.03, "Hf": 0.15, "La": 0.21, "Ga": 0.07}, "threshold_shift_V": -0.995, "largest_force_left_eV_per_angstrom": 0.109, "dopants": {"Ga": {"effective_coordination_number": 4.07, "oxygen_bond_angstrom": 1.866, "share_of_its_oxygens_on_Si": 0.0, "share_of_its_oxygens_on_Hf": 0.57}, "La": {"effective_coordination_number": 5.08, "oxygen_bond_angstrom": 2.384, "share_of_its_oxygens_on_Si": 0.34, "share_of_its_oxygens_on_Hf": 0.59}}, "Si_O_Si_bridges": 43, "oxygens_on_one_Si": 10, "O_O_bonds": 0}, "structure_from_the_learned_potentials": {"cell_angstrom": [10.5, 10.5, 29.0], "elements": "O O O Si O Si O Si O O O Si Si O Si O Si O O Si O O O Si Si O O O Si Si O Si O Si O Si O Si O Si O O Si O Si O O O O Si O O O O O O O O O O Si O Si O Si O O O O O Si O O O O O Hf O Hf Hf Hf Hf O O O O Hf O O Hf O O Hf O O Hf O O Hf O O O Hf O O O O Hf O Hf Hf O O O Hf O Hf O Hf O Hf O O Hf O O O O O O O O O O Hf Hf O Hf O Hf O O Hf O O La La O O Ga O Ga La La O La O O O O La O O O", "tags": "00010110010111000001011011011100011010101001101101001010110000110101000111112111221121212222221222112111212122122211121211122221211211212212211211111111111111111111", "positions_angstrom": [[5.747, 2.725, 7.561], [1.735, 3.892, 5.592], [0.318, 4.396, 7.739], [6.401, 2.906, 9.033], [6.294, 5.914, 7.421], [3.946, 4.507, 10.151], [0.708, 4.47, 10.613], [0.259, 4.372, 6.112], [9.318, 0.576, 5.331], [5.506, 0.299, 19.136], [5.131, 6.697, 5.325], [0.17, 9.318, 14.418], [1.141, 4.928, 9.084], [2.71, 4.464, 9.098], [8.843, 1.992, 5.991], [10.344, 5.91, 5.708], [7.461, 5.685, 8.523], [9.013, 8.357, 5.971], [1.593, 8.544, 7.695], [9.662, 8.891, 11.432], [6.5, 4.325, 5.37], [5.358, 8.572, 9.905], [10.412, 9.435, 12.786], [5.953, 2.95, 5.972], [1.342, 8.104, 9.244], [5.758, 7.143, 12.139], [3.918, 0.04, 8.558], [6.657, 3.871, 12.95], [7.81, 2.774, 13.274], [4.094, 8.915, 8.931], [9.634, 3.344, 5.501], [9.035, 6.769, 6.173], [1.346, 0.962, 8.363], [1.712, 4.761, 11.917], [3.363, 5.725, 17.565], [6.416, 5.857, 5.792], [0.23, 8.834, 10.163], [2.049, 9.017, 6.212], [7.101, 1.579, 9.687], [10.226, 0.905, 8.394], [9.083, 7.44, 11.749], [4.352, 7.884, 7.664], [3.193, 3.701, 6.321], [1.044, 6.534, 9.113], [5.686, 7.09, 10.532], [0.735, 9.336, 5.355], [2.815, 8.472, 9.871], [7.085, 6.458, 9.913], [9.304, 1.963, 7.56], [0.147, 3.642, 14.307], [8.743, 6.346, 7.745], [9.842, 10.011, 7.667], [9.167, 3.714, 13.529], [4.4, 3.028, 5.407], [8.406, 9.909, 11.02], [3.531, 5.275, 6.802], [5.15, 3.444, 9.933], [1.88, 6.3, 12.29], [7.236, 1.981, 5.656], [2.794, 10.474, 6.32], [9.833, 9.723, 6.067], [7.792, 6.409, 5.217], [8.323, 1.0, 10.653], [7.434, 1.929, 14.583], [3.943, 6.858, 6.428], [9.754, 1.208, 9.905], [7.516, 4.09, 8.84], [8.209, 1.841, 12.012], [2.828, 7.73, 5.614], [3.059, 2.506, 7.443], [2.815, 0.906, 7.672], [3.26, 4.181, 11.601], [5.904, 7.102, 16.856], [4.051, 5.812, 14.538], [8.293, 6.209, 15.111], [9.422, 9.824, 15.328], [0.49, 5.573, 23.352], [3.876, 1.421, 14.634], [7.376, 1.084, 19.603], [2.162, 9.331, 18.388], [2.241, 8.238, 22.248], [7.489, 5.574, 23.352], [0.436, 0.056, 17.929], [5.852, 4.264, 16.266], [7.491, 6.826, 21.769], [7.754, 4.987, 17.843], [9.239, 8.237, 22.25], [8.714, 7.534, 17.417], [7.488, 4.102, 21.965], [5.737, 2.986, 22.254], [0.489, 9.353, 21.965], [9.238, 4.426, 23.78], [7.491, 0.322, 23.358], [7.487, 1.576, 21.777], [2.514, 3.246, 16.231], [0.49, 0.321, 23.359], [5.744, 9.675, 23.78], [2.24, 4.424, 23.782], [3.944, 1.478, 19.669], [2.163, 2.752, 19.983], [7.492, 9.355, 21.961], [5.56, 7.942, 20.154], [9.345, 4.012, 18.657], [0.697, 7.934, 17.9], [5.734, 1.618, 23.731], [7.651, 2.491, 18.163], [2.238, 6.866, 23.72], [0.477, 1.39, 19.655], [5.739, 6.869, 23.722], [3.988, 5.574, 23.35], [2.304, 1.275, 15.691], [3.986, 4.101, 21.962], [9.237, 9.673, 23.783], [9.241, 1.616, 23.731], [0.568, 6.604, 19.637], [9.224, 0.215, 19.84], [9.427, 9.218, 18.333], [2.237, 1.614, 23.733], [2.229, 4.04, 18.064], [5.737, 4.428, 23.776], [3.928, 6.747, 19.555], [5.837, 2.624, 20.117], [4.071, 2.946, 18.269], [2.237, 2.984, 22.257], [0.489, 6.826, 21.767], [3.99, 6.826, 21.767], [2.242, 9.672, 23.778], [9.411, 5.426, 19.995], [9.242, 6.867, 23.724], [9.448, 8.103, 20.033], [2.174, 8.026, 20.09], [0.489, 1.574, 21.775], [5.453, 5.348, 19.359], [3.947, 8.345, 15.395], [9.237, 2.986, 22.256], [5.91, 3.77, 18.291], [3.986, 1.575, 21.775], [5.742, 8.238, 22.248], [3.839, 8.271, 18.137], [3.992, 0.321, 23.358], [3.994, 9.354, 21.964], [9.315, 2.71, 20.176], [10.101, 6.599, 16.216], [0.489, 4.101, 21.965], [2.273, 0.221, 19.838], [7.861, 6.007, 12.812], [5.324, 9.538, 16.952], [0.365, 2.741, 18.076], [0.328, 2.184, 15.001], [6.999, 5.768, 16.292], [2.232, 5.452, 19.756], [4.16, 6.662, 16.206], [8.924, 1.318, 16.171], [3.428, 7.616, 13.284], [1.285, 3.807, 13.157], [4.566, 3.561, 14.375], [1.516, 10.144, 14.748], [0.442, 7.746, 14.845], [3.184, 0.288, 17.283], [7.739, 10.256, 17.814], [7.39, 6.81, 19.424], [0.341, 5.337, 17.871], [4.524, 6.022, 10.109], [0.119, 4.872, 15.322]]}, "structure_after_r2SCAN": {"cell_angstrom": [10.5, 10.5, 29.0], "elements": "O O O Si O Si O Si O O O Si Si O Si O Si O O Si O O O Si Si O O O Si Si O Si O Si O Si O Si O Si O O Si O Si O O O O Si O O O O O O O O O O Si O Si O Si O O O O O Si O O O O O Hf O Hf Hf Hf Hf O O O O Hf O O Hf O O Hf O O Hf O O Hf O O O Hf O O O O Hf O Hf Hf O O O Hf O Hf O Hf O Hf O O Hf O O O O O O O O O O Hf Hf O Hf O Hf O O Hf O O La La O O Ga O Ga La La O La O O O O La O O O", "tags": "00010110010111000001011011011100011010101001101101001010110000110101000111112111221121212222221222112111212122122211121211122221211211212212211211111111111111111111", "positions_angstrom": [[5.747, 2.725, 7.561], [1.735, 3.892, 5.592], [0.318, 4.396, 7.739], [6.391, 2.912, 9.026], [6.294, 5.914, 7.421], [3.941, 4.545, 10.092], [0.664, 4.404, 10.516], [0.259, 4.372, 6.112], [9.318, 0.576, 5.331], [5.408, 0.307, 18.818], [5.131, 6.697, 5.325], [0.131, 9.278, 14.279], [1.137, 4.938, 9.048], [2.706, 4.485, 9.047], [8.843, 1.992, 5.991], [10.344, 5.91, 5.708], [7.461, 5.685, 8.523], [9.013, 8.357, 5.971], [1.593, 8.544, 7.695], [9.608, 8.878, 11.318], [6.5, 4.325, 5.37], [5.378, 8.598, 9.872], [10.234, 9.506, 12.693], [5.953, 2.95, 5.972], [1.352, 8.1, 9.241], [5.739, 7.127, 12.08], [3.918, 0.04, 8.558], [6.55, 3.822, 12.73], [7.684, 2.738, 13.111], [4.101, 8.922, 8.921], [9.634, 3.344, 5.501], [9.035, 6.769, 6.173], [1.346, 0.962, 8.363], [1.653, 4.79, 11.794], [3.262, 5.737, 17.222], [6.416, 5.857, 5.792], [0.259, 8.883, 10.124], [2.049, 9.017, 6.212], [7.068, 1.552, 9.597], [10.226, 0.905, 8.394], [9.128, 7.396, 11.584], [4.352, 7.884, 7.664], [3.193, 3.701, 6.321], [1.032, 6.54, 9.082], [5.667, 7.11, 10.489], [0.735, 9.336, 5.355], [2.829, 8.464, 9.867], [7.076, 6.471, 9.89], [9.304, 1.963, 7.56], [0.04, 3.596, 14.074], [8.743, 6.346, 7.745], [9.842, 10.011, 7.667], [9.081, 3.65, 13.26], [4.4, 3.028, 5.407], [8.336, 9.826, 10.822], [3.531, 5.275, 6.802], [5.131, 3.46, 9.906], [1.722, 6.346, 12.043], [7.236, 1.981, 5.656], [2.794, 10.474, 6.32], [9.833, 9.723, 6.067], [7.792, 6.409, 5.217], [8.264, 0.93, 10.562], [7.339, 1.946, 14.457], [3.943, 6.858, 6.428], [9.728, 1.197, 9.896], [7.516, 4.09, 8.84], [8.068, 1.682, 11.95], [2.828, 7.73, 5.614], [3.059, 2.506, 7.443], [2.815, 0.906, 7.672], [3.233, 4.25, 11.536], [5.821, 7.161, 16.533], [3.731, 5.94, 14.302], [8.219, 6.248, 14.79], [9.451, 9.666, 15.332], [0.362, 5.601, 22.945], [3.747, 1.492, 14.324], [7.264, 1.12, 19.238], [2.063, 9.357, 18.045], [2.113, 8.265, 21.84], [7.361, 5.602, 22.945], [0.381, 0.08, 17.572], [5.708, 4.364, 15.884], [7.363, 6.854, 21.361], [7.627, 4.994, 17.472], [9.111, 8.265, 21.843], [8.62, 7.486, 17.077], [7.36, 4.13, 21.557], [5.608, 3.014, 21.847], [0.361, 9.38, 21.557], [9.11, 4.454, 23.372], [7.363, 0.349, 22.951], [7.359, 1.603, 21.369], [2.371, 3.289, 15.872], [0.362, 0.348, 22.951], [5.616, 9.702, 23.372], [2.111, 4.452, 23.374], [3.813, 1.489, 19.236], [2.042, 2.785, 19.554], [7.364, 9.382, 21.554], [5.422, 7.98, 19.732], [9.218, 4.041, 18.284], [0.604, 7.952, 17.496], [5.606, 1.646, 23.323], [7.522, 2.497, 17.758], [2.11, 6.894, 23.312], [0.362, 1.405, 19.266], [5.611, 6.897, 23.315], [3.86, 5.601, 22.943], [2.232, 1.304, 15.424], [3.858, 4.128, 21.555], [9.109, 9.7, 23.375], [9.113, 1.644, 23.323], [0.44, 6.634, 19.263], [9.118, 0.244, 19.389], [9.332, 9.228, 17.884], [2.109, 1.642, 23.326], [2.11, 4.085, 17.717], [5.609, 4.456, 23.369], [3.814, 6.752, 19.175], [5.716, 2.657, 19.704], [3.96, 2.982, 17.858], [2.109, 3.011, 21.85], [0.361, 6.853, 21.36], [3.862, 6.854, 21.36], [2.114, 9.699, 23.37], [9.285, 5.449, 19.617], [9.114, 6.895, 23.317], [9.337, 8.145, 19.617], [2.051, 8.06, 19.694], [0.361, 1.601, 21.368], [5.336, 5.367, 18.989], [3.951, 8.491, 15.07], [9.109, 3.013, 21.849], [5.784, 3.807, 17.902], [3.858, 1.602, 21.368], [5.614, 8.265, 21.841], [3.685, 8.244, 17.707], [3.864, 0.349, 22.95], [3.866, 9.381, 21.556], [9.167, 2.724, 19.777], [10.035, 6.601, 15.902], [0.361, 4.128, 21.558], [2.151, 0.243, 19.511], [7.829, 5.936, 12.553], [5.3, 9.603, 16.659], [0.208, 2.75, 17.674], [0.239, 2.112, 14.698], [6.896, 5.825, 15.945], [2.107, 5.483, 19.407], [4.042, 6.801, 15.935], [8.876, 1.327, 15.945], [3.163, 7.788, 13.093], [1.252, 3.828, 13.021], [4.323, 3.696, 14.081], [1.494, 10.096, 14.547], [0.491, 7.688, 14.527], [3.15, 0.4, 17.066], [7.595, 10.242, 17.437], [7.272, 6.841, 19.032], [0.248, 5.36, 17.538], [4.524, 6.05, 10.004], [-0.059, 4.809, 15.096]]}, "run_times": ["melt and quench of 2 cells with the learned potential PET-MAD, 64 runs (164 atoms): 2,234 to 7,259 s each on 4 vCPUs (AMD EPYC, Intel Xeon).", "r²SCAN relaxation, 128 runs (164 atoms): 120 to 1,363 s each on 16 vCPUs (AMD EPYC, Intel Xeon).", "HSE06 single point, 4 runs (164 atoms): 431 to 812 s each on 16 vCPUs (AMD EPYC, Intel Xeon)."]}